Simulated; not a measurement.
{"material": "amorphous Al₈₀Zr₂₀ oxide", "family": "amorphous high-κ oxides", "design": {"base": "Al", "second": "Zr", "second_percent": 20, "third": null, "third_percent": 0, "fourth": null, "fourth_percent": 0, "nitrogen": 0}, "nominal_atomic_percent": {"Al": 30.77, "O": 61.54, "Zr": 7.69}, "method": "One cell of this glass, which learned potentials quenched from the melt and DFT then relaxed. One cell's values scatter about the glass's. Springs kept the hot anions from pairing. So fast a quench leaves more disorder than a real glass has, and the composition may really crystallise or unmix. VASP then calculated the cells in r²SCAN+rVV10 at one k-point, without spin. A cell counts as relaxed if no force is over 0.15 eV/Å. A learned potential proposes how the ions follow a strain or a field, and directions in which it slides are pinned. That can leave one cell's modulus a fifth too high. The moduli are Voigt's averages, an upper bound. Neighbours are counted within 1.32 times the cation's usual distance to its three nearest anions, and their means are over the cations. The mean bond length averages each kind of bond's median. The formation energy is from the elements' crystals and molecules, whose runs had their own cutoff and k-meshes, with no correction. The electrons' responses are plain r²SCAN's. The spectrum is of independent electrons on a finer mesh, with the empty bands raised by HSE06's shift. Tauc's line is fitted where α is 30,000 to 200,000 per cm, and no gap is given where it ends well below the cells' lowest transitions. The index is at 633 nm, from ε∞ in a finite field, with that spectrum's dispersion.", "check_against_measurements": {"summary": "Against measurements on dense films and bulk glasses of oxides and oxynitrides, this method's mean error, and its root-mean-square error in a change, were: density 1% low and 5% (45 cases); Young's modulus 18% low and 21% (29 cases); index 1% high and 3% (34 cases); dielectric constant κ 3% low and 37% (76 cases); Tauc gap 13% low and 23% (31 cases, and 1 with no value). Over amorphous materials of all sorts, they were 1% high and 2% for 50 bond lengths, and 1% high and 13% for 53 coordination numbers. No formation energy or thermal conductivity was compared.", "properties": {"density": {"bar": "met", "least_change_taken_as_resolved": "12%"}, "Young's modulus": {"bar": "missed, with an error in a change of 21% (23% among films), against a bar of 11% and 64% for predicting no change", "least_change_taken_as_resolved": "26%"}, "refractive index": {"bar": "missed, with an error in a change of 4.1% among films, against a bar of 3.5% and 19% for predicting no change", "least_change_taken_as_resolved": "7%"}, "dielectric constant κ": {"bar": "missed, with an error in a change of 37% (45% among films), against a bar of 15% and 90% for predicting no change", "least_change_taken_as_resolved": "57%"}, "Tauc gap": {"bar": "missed, with an error in a change of 23%, against a bar of 9% and 39% for predicting no change", "least_change_taken_as_resolved": "26%"}, "mean bond length": {"bar": "missed, with an error in a change of 2.7% among films, against a bar of 2% and 22% for predicting no change", "least_change_taken_as_resolved": "4%"}, "mean coordination number": {"bar": "missed, with an error in a change of 13% (15% among films), against a bar of 10% and 69% for predicting no change", "least_change_taken_as_resolved": "17%"}}}, "atoms_in_the_cell": {"Al": 30, "O": 59, "Zr": 7}, "density_g_per_cm3": 3.868, "youngs_modulus_gpa": 163.34, "mean_coordination": 5.0, "mean_bond_length_angstrom": 1.891, "formation_energy_ev_per_atom": -3.323, "bulk_modulus_gpa": 134.433, "shear_modulus_gpa": 62.945, "failures": [], "structure_from_the_learned_potential": {"cubic_cell_side_angstrom": 10.093, "positions_angstrom": {"Al": [[9.922, 7.396, 7.774], [7.255, 7.52, 8.599], [5.685, 4.034, 1.902], [0.664, 0.32, 8.172], [6.475, 4.242, 4.378], [8.658, 6.855, 2.679], [6.703, 4.548, 7.172], [2.786, 4.075, 1.036], [2.35, 9.87, 3.07], [8.901, 5.408, 5.243], [5.554, 8.187, 1.425], [3.886, 8.951, 8.153], [2.084, 5.854, 8.567], [7.553, 8.421, 5.653], [3.187, 6.886, 2.654], [6.079, 6.763, 3.643], [0.088, 3.29, 9.663], [9.195, 9.443, 0.726], [1.301, 2.06, 2.333], [3.885, 2.672, 4.604], [4.911, 9.056, 4.769], [8.747, 3.827, 2.049], [1.914, 8.683, 0.419], [6.869, 0.221, 8.183], [3.867, 3.199, 7.781], [6.842, 1.431, 5.294], [7.08, 3.394, 9.537], [9.145, 0.294, 3.685], [7.015, 0.698, 1.022], [9.942, 6.383, 0.27]], "O": [[3.486, 9.154, 9.945], [7.665, 5.829, 3.991], [5.535, 5.003, 5.844], [2.666, 0.863, 1.671], [1.351, 7.208, 9.673], [3.968, 8.879, 6.277], [8.374, 0.315, 2.053], [0.507, 4.977, 9.255], [2.366, 9.956, 7.876], [6.991, 7.572, 2.357], [7.169, 3.5, 2.763], [10.072, 9.032, 7.236], [3.288, 2.293, 9.124], [10.083, 1.988, 8.478], [8.866, 7.136, 9.124], [8.527, 1.569, 4.747], [2.992, 4.722, 7.369], [5.333, 5.186, 3.231], [9.556, 7.885, 1.462], [10.047, 6.253, 3.972], [0.631, 0.552, 2.96], [4.593, 7.923, 3.351], [2.315, 5.304, 2.275], [0.729, 1.292, 6.304], [7.281, 8.781, 7.383], [4.376, 6.818, 1.236], [6.101, 7.779, 9.853], [3.671, 2.163, 6.322], [7.856, 10.002, 9.709], [5.574, 9.951, 1.505], [5.674, 2.591, 4.612], [8.651, 3.065, 0.465], [0.058, 3.343, 2.982], [8.859, 6.884, 6.297], [3.196, 5.07, 9.785], [0.143, 4.246, 5.704], [1.359, 3.029, 0.819], [6.484, 9.872, 4.958], [7.744, 4.038, 5.701], [6.058, 7.513, 5.243], [6.341, 4.724, 0.432], [9.059, 5.497, 1.553], [1.294, 6.709, 7.032], [2.328, 2.586, 3.708], [5.159, 0.133, 8.5], [7.349, 1.474, 7.025], [3.782, 0.381, 4.183], [4.204, 3.163, 1.59], [2.196, 8.318, 2.155], [2.481, 6.649, 4.523], [5.519, 3.713, 8.241], [8.1, 3.807, 8.124], [1.68, 9.249, 4.668], [0.586, 9.803, 9.949], [6.234, 2.007, 0.195], [6.505, 6.095, 8.006], [3.34, 4.375, 4.878], [8.941, 8.754, 4.46], [3.782, 7.053, 8.109]], "Zr": [[3.835, 6.036, 6.067], [9.254, 2.588, 6.584], [0.694, 7.704, 5.245], [5.003, 5.987, 9.535], [4.157, 1.081, 0.275], [2.55, 0.487, 5.996], [1.501, 4.544, 4.059]]}}, "structure_relaxed_by_dft": {"cubic_cell_side_angstrom": 10.089, "positions_angstrom": {"Al": [[9.916, 7.395, 7.77], [7.248, 7.519, 8.601], [5.681, 4.026, 1.9], [0.664, 0.326, 8.166], [6.481, 4.238, 4.374], [8.657, 6.85, 2.674], [6.71, 4.554, 7.165], [2.78, 4.076, 1.037], [2.342, 9.864, 3.072], [8.903, 5.411, 5.243], [5.541, 8.184, 1.435], [3.884, 8.947, 8.152], [2.082, 5.846, 8.558], [7.546, 8.413, 5.659], [3.181, 6.88, 2.655], [6.08, 6.756, 3.642], [0.086, 3.291, 9.659], [9.193, 9.45, 0.734], [1.295, 2.051, 2.326], [3.889, 2.662, 4.59], [4.909, 9.056, 4.763], [8.743, 3.822, 2.049], [1.911, 8.678, 0.422], [6.867, 0.225, 8.184], [3.873, 3.198, 7.775], [6.844, 1.434, 5.296], [7.069, 3.392, 9.527], [9.135, 0.293, 3.69], [7.006, 0.704, 1.029], [9.939, 6.38, 0.268]], "O": [[3.486, 9.141, 9.944], [7.666, 5.825, 3.991], [5.549, 4.995, 5.836], [2.656, 0.857, 1.67], [1.351, 7.204, 9.664], [3.971, 8.886, 6.276], [8.357, 0.306, 2.062], [0.509, 4.973, 9.246], [2.365, 9.946, 7.877], [6.989, 7.561, 2.351], [7.167, 3.497, 2.76], [10.076, 9.029, 7.231], [3.28, 2.294, 9.117], [10.077, 1.985, 8.486], [8.858, 7.12, 9.116], [8.532, 1.568, 4.755], [3.004, 4.722, 7.362], [5.338, 5.182, 3.226], [9.55, 7.883, 1.457], [10.044, 6.256, 3.964], [0.618, 0.546, 2.952], [4.599, 7.927, 3.338], [2.308, 5.305, 2.275], [0.741, 1.298, 6.318], [7.283, 8.782, 7.387], [4.367, 6.809, 1.235], [6.092, 7.781, 9.854], [3.682, 2.168, 6.315], [7.855, 10.008, 9.71], [5.566, 9.949, 1.503], [5.678, 2.587, 4.603], [8.644, 3.065, 0.464], [0.054, 3.334, 2.984], [8.849, 6.887, 6.296], [3.193, 5.063, 9.778], [0.149, 4.257, 5.704], [1.354, 3.03, 0.822], [6.482, 9.871, 4.966], [7.751, 4.033, 5.696], [6.045, 7.509, 5.242], [6.327, 4.721, 0.428], [9.06, 5.49, 1.55], [1.287, 6.696, 7.03], [2.322, 2.581, 3.707], [5.158, 0.131, 8.498], [7.346, 1.475, 7.026], [3.784, 0.383, 4.18], [4.196, 3.165, 1.595], [2.193, 8.311, 2.157], [2.493, 6.663, 4.523], [5.529, 3.7, 8.227], [8.102, 3.811, 8.122], [1.671, 9.26, 4.671], [0.587, 9.797, 9.945], [6.225, 2.008, 0.19], [6.491, 6.099, 8.001], [3.348, 4.371, 4.863], [8.932, 8.752, 4.467], [3.772, 7.054, 8.098]], "Zr": [[3.849, 6.035, 6.054], [9.257, 2.593, 6.591], [0.698, 7.705, 5.246], [4.995, 5.992, 9.53], [4.15, 1.073, 0.266], [2.562, 0.489, 5.999], [1.497, 4.526, 4.06]]}}, "run_times": ["melt and quench on the learned potential PET-MAD-S 1.6, 3 runs (99 atoms): 5,628 to 5,799 s each on 4 vCPUs (Intel Xeon).", "r²SCAN+rVV10 relaxation in VASP, 6 runs (96 to 99 atoms): 187 to 523 s each on 16 vCPUs (AMD EPYC).", "r²SCAN response to a field in VASP, 4 runs (96 to 99 atoms): 640 to 1,398 s each on 16 vCPUs (AMD EPYC, Intel Xeon).", "r²SCAN+rVV10 force constants in VASP, 4 runs (96 to 99 atoms): 363 to 1,020 s each on 16 vCPUs (AMD EPYC, Intel Xeon).", "r²SCAN+rVV10 elastic constants in VASP, 6 runs (96 to 99 atoms): 525 to 881 s each on 16 vCPUs (AMD EPYC, Intel Xeon).", "HSE06 levels in VASP, 4 runs (96 to 99 atoms): 138 to 170 s each on 16 vCPUs (AMD EPYC).", "r²SCAN optical spectrum in VASP, 4 runs (96 to 99 atoms): 312 to 599 s each on 16 vCPUs (AMD EPYC).", "melt and quench on the learned potential PET-MAD-S 1.6 (with VASP's single points, to correct its pressure), 3 runs (96 atoms): 6,686 to 6,760 s each on 4 vCPUs (AMD EPYC)."]}